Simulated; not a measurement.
{"formula": "Sr3NiGe2O8", "space_group": "P-3m1", "property": "orbital make-up of the electronic states", "method": {"name": "r²SCAN+U (U = 2.4 eV on Ni), with Löwdin's projections of the states", "program": "our DFT code", "known_error": "In our tests on eleven compounds of Cr to Ni, VASP's U, which acts on other orbitals than our DFT code's, gave the d states 1 to 9 points more of the valence edge, in one made the lowest empty state another band's, and moved the d states' centre up by up to 0.4 eV and the anion's p down by up to 0.6 in the five where those were compared, while another choice of orbitals often changes a share by 10 to 60% of itself."}, "notes": ["Our DFT code projects the states on free atoms' orbitals, made orthogonal by Löwdin's method, and our own script averages over energy, so counts and shares are approximate.", "A shell's centre is the mean energy of the middle 80% of its filled states, over all its element's atoms, and its marks are the means around their 10% and 90% points. Its count includes its share of the bonds, so a formally empty shell has one too.", "What a shell has below the lowest energy that is counted, as in the 2s bands of N, O and F, is left out, so its count can be short.", "Energies are from the valence-band top, and states are counted down to −12 eV, or −17 for Ge 4s. A shell may have gaps between its marks, so its centre is a mean and needn't be a level. Weight in a distant band can pull a mark far out, and the centre too.", "The U lowers the filled states of the shell that it acts on and raises the empty ones, so these figures depend on its size.", "The shares of the highest filled and the lowest empty state are means over any states that are degenerate with them. Those within 0.3 eV can differ, since a flatter band nearby can outweigh that state.", "The rest of the states lies in shells that aren't named, such as most elements' outer s, or in no orbital, as between the atoms. Most metals' empty p shells aren't projected on, so their neighbours' counts and shares take in part of that weight.", "The empty d shell of Sr is projected on for the shares, and not for the counts.", "The d shell of Sr is wide enough to take in part of the neighbours' states, so its weight in the filled states can be too high.", "The remaining notes are on the crystal's structure and ground state.", "In our tests on oxides of divalent Mn or Ni, the gap in r²SCAN with a U was mostly too narrow, by up to 1.8 eV.", "r²SCAN+U can choose the wrong magnetic order, or give one to a crystal that really has none."], "values": {"filled_shells": {"Ni 3d": {"electrons_per_atom": 8.2, "centre_eV": -2.31, "lower_mark_eV": -4.7, "upper_mark_eV": -0.4}, "Ge 4s": {"electrons_per_atom": 0.5, "centre_eV": -6.65, "lower_mark_eV": -7.6, "upper_mark_eV": -4.8}, "Ge 4p": {"electrons_per_atom": 1.0, "centre_eV": -3.52, "lower_mark_eV": -4.8, "upper_mark_eV": -1.7}, "O 2p": {"electrons_per_atom": 5.2, "centre_eV": -1.87, "lower_mark_eV": -4.8, "upper_mark_eV": -0.4}}, "shares_within_0.3_eV_of_the_valence_band_top_percent": {"O 2p": 79, "Ni 3d": 17, "Sr 4d": 1, "the rest": 2}, "shares_within_0.3_eV_of_the_conduction_band_bottom_percent": {"Ni 3d": 79, "O 2p": 7, "Ge 4s": 4, "Ge 4p": 2, "Sr 4d": 1, "the rest": 7}, "shares_of_the_highest_filled_state_percent": {"O 2p": 78, "Ni 3d": 18, "Sr 4d": 1, "the rest": 3}, "shares_of_the_lowest_empty_state_percent": {"Ni 3d": 79, "Ge 4s": 7, "O 2p": 6, "Sr 4d": 1, "Ge 4p": 1, "the rest": 6}}, "structure": {"cell": {"a": 5.554, "c": 7.055}, "sites": [["Sr", "1a", 0, 0, 0], ["Sr", "2d", "1/3", "2/3", 0.3551], ["Ni", "1b", 0, 0, 0.5], ["Ge", "2d", "1/3", "2/3", 0.7879], ["O", "2d", "1/3", "2/3", 0.0296], ["O", "6i", 0.1666, 0.8334, 0.6851]], "relaxed_in": "r²SCAN+U (U = 2.4 eV on Ni)", "starting_structure": "a calculated one from the Alexandria database"}, "ground_state": {"method": "r²SCAN+U", "program": "our DFT code", "energy_above_hull_meV_per_atom": 44, "magnetic_order": "antiferromagnetic"}, "run_times": {"this_property": ["Our DFT code, r²SCAN+U single point with density of states, 2 runs (28 atoms, 60 k-points, 480-point k-mesh for the density of states, spin-polarised): 2.8 to 3.1 min each on 16 vCPUs (AMD EPYC).", "Of these, the runs added for the analysis of the shells (methods run: r²SCAN+U) used 50 vCPU-minutes.", "Of these, the runs added for the analysis of the band edges (methods run: r²SCAN+U) used 44 vCPU-minutes.", "A calculation may also rest on runs that weren't added for it."]}}